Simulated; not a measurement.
{"formula": "Na2In2GeS6", "space_group": "Cc", "property": "a U for most anions' p and metals' d shells, and the gap", "method": {"name": "ACBN0, starting from the crystal as relaxed in r²SCAN+rVV10", "program": "Octopus 16.4; Quantum ESPRESSO 7.5", "run_in": "PBEsol+U by ACBN0", "as_run": ["Octopus calculated a U, less its J, for each shell below, from its own orbitals and occupations by ACBN0, self-consistently in PBEsol, without spin or spin–orbit coupling and with no atom moved."], "by_quantity": ["band gap: PBEsol with ACBN0's U's"], "in_general": "ACBN0 gives most anions' p shells and most metals' filled or filling d shells a U, from their Hartree–Fock energy, self-consistently in PBEsol without spin–orbit coupling. Its orbitals aren't orthogonalised, which can change gaps by 1 eV. A magnet starts from its ground state's order, and its orbitals' states aren't searched. On 67 crystals, four magnetic, our tests missed measured gaps by 0.5 eV on average, and by up to 2.4. Octopus calculates the U's and the bands, and Quantum ESPRESSO checks the gap with the same U's. Our own scripts read the gaps from them."}, "notes": ["Octopus calculated a U, less its J, for each shell below, from its own orbitals and occupations by ACBN0, self-consistently in PBEsol, without spin or spin–orbit coupling and with no atom moved.", "The band edges were sought on the k-mesh, and at the ground state's own edges and nearest valleys."], "values": {"band_gap_by_ACBN0_in_eV": 3.27, "mean_U_of_the_most_electronegative_anion's_p_shell_by_ACBN0_in_eV": 5.1}, "structure": {"cell": {"a": 12.164, "b": 7.771, "c": 12.294, "beta": 109.05}, "sites": [["Na", "4a", 0, 0.0754, 0], ["Na", "4a", 0.2203, 0.3023, 0.6684], ["In", "4a", 0.0396, 0.4184, 0.3131], ["In", "4a", 0.3543, 0.0649, 0.0073], ["Ge", "4a", 0.2927, 0.2241, 0.2538], ["S", "4a", 0.02, 0.2758, 0.4832], ["S", "4a", 0.2156, 0.0022, 0.8099], ["S", "4a", 0.2173, 0.2526, 0.0655], ["S", "4a", 0.251, 0.4558, 0.3399], ["S", "4a", 0.4169, 0.1965, 0.626], ["S", "4a", 0.4843, 0.2294, 0.3021]], "relaxed_in": "r²SCAN+rVV10", "starting_structure": "a measured one from the Crystallography Open Database"}, "notes_on_the_results": {"notes": ["Hubbard U: Ge 3d 20.74, In1 4d 12.96 to 14.18, In2 4d 14.82 to 17.12, S1 3p 5.28, S2 3p 4.99, S3 3p 4.93, S4 3p 5.02, S5 3p 5.27 and S6 3p 4.90 eV. No other shell gets one. A state counts towards a U by its share on that shell, so the U is smaller, often by half, where the shell's band mixes with another.", "Band gap: those U's give 3.27 eV (Quantum ESPRESSO, which checks it, gives 3.31 eV). It is direct. In plain PBEsol, on the same structure, the gap is 2.22 eV."]}, "run_times": {"this_calculation": ["Octopus, PBEsol ACBN0 self-consistent DFT+U ground state with a second run without U (22 atoms, 2×2×2 k-mesh, 44×44×72 real-space grid): 3.2 h on 16 vCPUs (AMD EPYC)."]}}